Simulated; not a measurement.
{"material": "TiN on Ga₂AsSb(110)", "family": "semiconductors under one contact", "design": {"semiconductor": "Ga2AsSb", "face": "(110)", "contact": "TiN"}, "name": "TiN on Ga₂AsSb(110)", "semiconductor": "Ga2AsSb", "semiconductor_face": "(110)", "contact": "TiN", "contact_structure": "rock salt", "contact_space_group": "Fm-3m", "spin": "none, so any magnetic order is left out", "terminating_element": null, "segregated_element": null, "method": "Periodic cells of alternating semiconductor and contact, each with two interfaces and its own orientation of the contact, which takes the strain. The learned potential PET-MAD chose each cell's endings and arrangement. Our DFT code then relaxed all but the semiconductor's middle in r²SCAN (PAW, 480 eV). A barrier joins r²SCAN's Fermi level to the bulk's HSE06 band edges through the electrostatic potential in that middle, with spin–orbit coupling in the valence edge. It and the interface energy are means of the cell's two interfaces. The interface energy is against the bulk semiconductor and the strained contact, whose strain energy is the learned potential's, at the chemical potentials given, which are in the middle of any range that is left free, and against the pure element for any added atoms. That with no reservoir has each cell at the potentials that favour it least, of those that the two crystals allow with the difference between the two mixed elements held as given. A relaxation has settled once its forces are under 0.12 eV/Å and the next step promises under 0.03 eV, or once they are under 0.35 eV/Å and two steps have gained under 0.03 eV.", "check_against_measurements": {"summary": "The calculated electron barriers were compared with 84 published values, for cleanly laid metals and a few silicides on 16 semiconductors, and their difference between two semiconductors under one contact was 0.42 eV off (root mean square), or 0.38 eV without two partly finished cases. Diamond, SiC, GaN and ZnO were then set aside, as their barriers had been 0.6 to 1.2 eV off in separate checks of changing the contact, and on the other eleven it was 0.30 eV off, against 0.58 eV for predicting none, with barriers that were 0.16 eV too low on average, and nearly 0.4 eV on ZnS, ZnTe and CdTe. The difference between two contacts on one III–V crystal was worse than predicting none, and so was that between two nitrides or other such compounds on Si or Ge. On Ge, counting a later comparison, six of the seven contacts that were calculated under 0.35 eV measure 0.49 to 0.60. The ordered alloys, InAs, GaSb, AlSb, AlP, BP, BAs, BeTe, CdSe, the polar faces of CdS, compound contacts on any of these but Si and Ge, hole barriers, interface energies and the effect of changing the face are unchecked.", "properties": {"electron barrier": {"bar": "missed, with an error in a change of 0.42 eV, against a bar of 0.40 and 1.50 for predicting no change, once two partly finished cases are counted", "least_change_taken_as_resolved": "0.45 eV"}}, "failed": {"a barrier's change between two contacts on one III–V crystal": "an error in a change of 0.22 eV, against a bar of 0.40 and 0.17 for predicting no change", "a barrier's change between two nitrides or other such compounds on Si or Ge": "an error in a change of 0.36 eV, against a bar of 0.40 and 0.26 for predicting no change"}}, "notes": ["arsenic's chemical potential is against its layers as r²SCAN relaxed them, which lie much further apart than in grey arsenic", "every interface is clean and at 0 K; the search lets the outer 3 to 4 Å of each crystal mix, which for a reactive metal can take up most or all of the contact, as that may be only 11 Å thick", "the search is short and can miss the lowest arrangement, and the barriers have no image lowering or band bending", "the k-mesh is shifted to leave out the zone's centre, so states at a band's very edge aren't sampled; a negative barrier means that the Fermi level lies in the band, and its size is rough", "VASP supplied the band edges' small steps from the k-mesh to the true extrema, and the spin–orbit shift", "the two mixed elements' chemical potentials differ as the energies of formation of GaAs and GaSb do, or as nearly as the contact allows", "Ga₂AsSb is an ordered crystal, which stands for the alloy with equal parts", "a parent compound's calculated gap is 0.2 to 0.4 eV too narrow, so this crystal's is probably narrower than the real alloy's"], "caution": "Some of these results are doubtful; see the notes after them.", "electron_barrier_eV": 0.01, "hole_barrier_eV": 0.41, "hse06_band_gap_eV": 0.41, "interface_energy_J_per_m2": 1.93, "interface_energy_with_no_reservoir_J_per_m2": 2.24, "values_are": "means over the cells", "cells_without_a_result": 0, "barrier_standard_error_eV": 0.08, "barrier_standard_error_is": "from the 0.14 eV by which such a contact's cells usually scatter", "chemical_potentials_against_the_elements_eV": {"Ga": -0.2, "As": -0.63, "Sb": -0.2, "Ti": -1.95, "N": -1.95}, "cells": [{"contact_face": "(100)", "contact_strains_percent": [4.7, -1.3], "area_angstrom2": 74.0, "formula": "As15Ga34N56Sb18Ti56", "electron_barrier_eV": 0.06, "hole_barrier_eV": 0.36, "interface_energy_J_per_m2": 1.76, "k_mesh": [4, 2, 1], "largest_force_eV_per_angstrom": 0.1, "relaxation_settled": true, "thickest_mixed_layer_angstrom": 0.0, "contact_atoms": 112, "contact_atoms_over_3.6_angstrom_from_the_semiconductors": 92, "structure_from_the_learned_potential": {"lattice_angstrom": [[0.0, 5.905, 0.0], [-12.527, 0.0, 0.0], [-1.578, -2.835, 39.77]], "species": ["N", "N", "N", "N", "N", "N", "N", "Ti", "Ti", "N", "Ti", "Ti", "Ti", "Ti", "Ti", "Ti", "Ti", "Ti", "Ti", "Ti", "N", "N", "Ti", "Ti", "Ti", "Ti", "N", "N", "N", "N", "N", "N", "Ga", "Sb", "Sb", "Sb", "Ga", "Ga", "As", "Ga", "Ga", "As", "As", "Ga", "Ga", "Ga", "Ga", "Sb", "Sb", "Sb", "As", "Ga", "As", "Ga", "As", "Ga", "Ga", "Sb", "Ga", "Sb", "Ga", "Sb", "As", "Ga", "As", "Ga", "As", "Ga", "Ga", "Sb", "Ga", "Sb", "Ga", "Sb", "As", "Ga", "As", "Ga", "As", "Ga", "Ga", "Sb", "Ga", "Sb", "Ga", "Sb", "As", "As", "As", "Ga", "Ga", "Ga", "Ga", "Ga", "Ga", "Sb", "Sb", "Sb", "Ga", "N", "N", "N", "N", "N", "N", "N", "Ti", "Ti", "N", "Ti", "Ti", "Ti", "Ti", "Ti", "Ti", "Ti", "Ti", "Ti", "Ti", "Ti", "Ti", "Ti", "Ti", "N", "N", "N", "N", "N", "N", "N", "N", "N", "N", "N", "N", "N", "N", "N", "N", "Ti", "Ti", "Ti", "Ti", "Ti", "Ti", "Ti", "Ti", "N", "N", "N", "N", "N", "N", "N", "N", "Ti", "Ti", "Ti", "Ti", "Ti", "Ti", "Ti", "Ti", "N", "N", "N", "N", "N", "N", "N", "N", "Ti", "Ti", "Ti", "Ti", "Ti", "Ti", "Ti", "Ti"], "cartesian_positions_angstrom": [[-1.032, 4.984, -16.679], [-7.308, 4.985, -16.68], [-4.17, 4.985, -16.68], [-4.17, 2.033, -16.688], [-10.434, 4.986, -16.666], [-1.046, 2.036, -16.664], [-7.295, 2.036, -16.664], [-5.733, 0.557, -16.715], [-2.613, 0.557, -16.715], [-10.434, 2.033, -16.652], [-5.732, 3.511, -16.706], [-2.614, 3.51, -16.705], [-12.001, 0.586, -16.683], [-8.872, 0.586, -16.684], [-11.999, 3.483, -16.678], [-8.875, 3.483, -16.679], [-1.035, 4.991, -14.703], [-7.306, 4.993, -14.704], [-10.434, 4.983, -14.69], [-4.172, 2.028, -14.698], [-2.609, 0.547, -14.65], [-5.733, 0.548, -14.65], [-1.078, 2.042, -14.606], [-7.268, 2.043, -14.607], [-10.436, 2.036, -14.596], [-4.17, 4.976, -14.6], [-2.618, 3.522, -14.599], [-12.015, 0.543, -14.583], [-8.853, 0.544, -14.584], [-5.723, 3.522, -14.599], [-8.858, 3.524, -14.547], [-12.01, 3.524, -14.547], [-4.177, 5.668, -11.775], [-2.074, 1.607, -11.718], [-6.279, 1.603, -11.714], [-10.44, 1.566, -11.648], [-0.045, 6.198, -10.866], [-8.31, 6.197, -10.864], [-4.174, 4.528, -9.474], [-2.154, 3.072, -9.514], [-6.192, 3.072, -9.512], [-0.019, 4.404, -9.268], [-8.326, 4.403, -9.267], [-10.436, 3.087, -9.456], [-4.174, 5.792, -7.33], [-8.329, 5.846, -7.243], [-0.021, 5.846, -7.243], [-2.11, 1.513, -7.356], [-6.239, 1.512, -7.356], [-10.438, 1.498, -7.334], [-8.351, 4.429, -5.22], [-10.439, 3.055, -5.22], [-4.176, 4.429, -5.22], [-6.264, 3.055, -5.22], [-12.527, 4.429, -5.22], [-2.088, 3.055, -5.22], [-8.351, 5.803, -3.132], [-10.439, 1.476, -3.132], [-4.176, 5.803, -3.132], [-6.264, 1.476, -3.132], [-12.527, 5.803, -3.132], [-2.088, 1.476, -3.132], [-8.351, 4.429, -1.044], [-10.439, 3.055, -1.044], [-4.176, 4.429, -1.044], [-6.264, 3.055, -1.044], [-12.527, 4.429, -1.044], [-2.088, 3.055, -1.044], [-8.351, 5.803, 1.044], [-10.439, 1.476, 1.044], [-4.176, 5.803, 1.044], [-6.264, 1.476, 1.044], [-12.527, 5.803, 1.044], [-2.088, 1.476, 1.044], [-8.351, 4.429, 3.132], [-10.439, 3.055, 3.132], [-4.176, 4.429, 3.132], [-6.264, 3.055, 3.132], [-12.527, 4.429, 3.132], [-2.088, 3.055, 3.132], [-8.351, 5.803, 5.22], [-10.439, 1.476, 5.22], [-4.176, 5.803, 5.22], [-6.264, 1.476, 5.22], [-12.527, 5.803, 5.22], [-2.088, 1.476, 5.22], [-4.178, 4.298, 7.23], [-12.518, 4.481, 7.302], [-8.362, 4.482, 7.304], [-10.439, 3.138, 7.218], [-2.009, 2.983, 7.405], [-6.347, 2.982, 7.406], [-4.176, 6.093, 8.826], [-12.379, 5.773, 9.457], [-8.508, 5.767, 9.467], [-10.438, 1.761, 9.402], [-2.058, 1.459, 9.636], [-6.298, 1.458, 9.634], [-10.455, 4.213, 10.498], [-4.185, 3.636, 12.498], [-10.45, 3.639, 12.511], [-7.296, 3.635, 12.534], [-1.074, 3.635, 12.537], [-4.185, 0.662, 12.551], [-7.322, 0.668, 12.575], [-1.049, 0.668, 12.578], [-2.605, 2.153, 12.56], [-5.768, 2.152, 12.557], [-10.451, 0.69, 12.587], [-8.795, 5.127, 12.606], [-12.106, 5.126, 12.612], [-8.879, 2.134, 12.625], [-12.024, 2.133, 12.631], [-2.647, 5.102, 12.661], [-5.726, 5.103, 12.659], [-10.451, 3.649, 14.635], [-10.451, 0.667, 14.646], [-4.189, 3.597, 14.643], [-7.315, 3.616, 14.65], [-1.064, 3.617, 14.654], [-4.188, 0.701, 14.65], [-7.32, 0.685, 14.667], [-1.06, 0.684, 14.672], [-5.753, 2.15, 14.618], [-2.619, 2.15, 14.621], [-8.889, 2.157, 14.624], [-12.011, 2.156, 14.628], [-8.876, 5.102, 14.633], [-12.024, 5.102, 14.636], [-2.629, 5.102, 14.638], [-5.744, 5.102, 14.635], [-1.054, 3.628, 16.77], [-10.45, 3.628, 16.757], [-7.317, 3.628, 16.764], [-4.185, 3.627, 16.761], [-1.054, 0.674, 16.778], [-10.45, 0.676, 16.771], [-7.317, 0.674, 16.772], [-4.185, 0.674, 16.767], [-12.016, 5.104, 16.743], [-8.888, 5.104, 16.741], [-5.753, 5.103, 16.735], [-2.621, 5.103, 16.738], [-12.02, 2.154, 16.739], [-8.884, 2.154, 16.736], [-5.751, 2.152, 16.731], [-2.624, 2.152, 16.733], [-12.013, 2.152, 18.869], [-8.886, 2.152, 18.862], [-5.75, 2.151, 18.855], [-2.616, 2.151, 18.863], [-12.014, 5.104, 18.87], [-8.884, 5.104, 18.864], [-5.75, 5.104, 18.857], [-2.618, 5.104, 18.864], [-10.451, 3.629, 18.866], [-7.32, 3.628, 18.86], [-4.184, 3.628, 18.86], [-1.053, 3.628, 18.868], [-10.452, 0.676, 18.87], [-7.32, 0.676, 18.863], [-4.185, 0.676, 18.863], [-1.053, 0.676, 18.871], [-10.449, 0.676, 20.969], [-7.318, 0.676, 20.954], [-4.182, 0.676, 20.954], [-1.05, 0.676, 20.97], [-10.449, 3.628, 20.963], [-7.317, 3.628, 20.949], [-4.182, 3.627, 20.948], [-1.051, 3.628, 20.965], [-8.886, 2.151, 20.992], [-5.752, 2.15, 20.978], [-2.618, 2.151, 20.994], [-12.015, 2.152, 21.004], [-8.891, 5.108, 20.994], [-5.752, 5.108, 20.983], [-2.613, 5.108, 20.995], [-12.015, 5.106, 21.009]]}, "structure_relaxed_in_r2scan": {"lattice_angstrom": [[0.0, 5.905, 0.0], [-12.527, 0.0, 0.0], [-1.579, -2.833, 39.718]], "species": ["N", "N", "N", "N", "N", "N", "N", "Ti", "Ti", "N", "Ti", "Ti", "Ti", "Ti", "Ti", "Ti", "Ti", "Ti", "Ti", "Ti", "N", "N", "Ti", "Ti", "Ti", "Ti", "N", "N", "N", "N", "N", "N", "Ga", "Sb", "Sb", "Sb", "Ga", "Ga", "As", "Ga", "Ga", "As", "As", "Ga", "Ga", "Ga", "Ga", "Sb", "Sb", "Sb", "As", "Ga", "As", "Ga", "As", "Ga", "Ga", "Sb", "Ga", "Sb", "Ga", "Sb", "As", "Ga", "As", "Ga", "As", "Ga", "Ga", "Sb", "Ga", "Sb", "Ga", "Sb", "As", "Ga", "As", "Ga", "As", "Ga", "Ga", "Sb", "Ga", "Sb", "Ga", "Sb", "As", "As", "As", "Ga", "Ga", "Ga", "Ga", "Ga", "Ga", "Sb", "Sb", "Sb", "Ga", "N", "N", "N", "N", "N", "N", "N", "Ti", "Ti", "N", "Ti", "Ti", "Ti", "Ti", "Ti", "Ti", "Ti", "Ti", "Ti", "Ti", "Ti", "Ti", "Ti", "Ti", "N", "N", "N", "N", "N", "N", "N", "N", "N", "N", "N", "N", "N", "N", "N", "N", "Ti", "Ti", "Ti", "Ti", "Ti", "Ti", "Ti", "Ti", "N", "N", "N", "N", "N", "N", "N", "N", "Ti", "Ti", "Ti", "Ti", "Ti", "Ti", "Ti", "Ti", "N", "N", "N", "N", "N", "N", "N", "N", "Ti", "Ti", "Ti", "Ti", "Ti", "Ti", "Ti", "Ti"], "cartesian_positions_angstrom": [[-1.034, 4.985, -16.653], [-7.309, 4.985, -16.654], [-4.171, 4.982, -16.667], [-4.172, 2.032, -16.66], [-10.435, 4.987, -16.642], [-1.047, 2.035, -16.643], [-7.297, 2.035, -16.643], [-5.728, 0.558, -16.698], [-2.617, 0.557, -16.704], [-10.433, 2.034, -16.64], [-5.731, 3.504, -16.706], [-2.614, 3.502, -16.7], [-11.996, 0.586, -16.674], [-8.872, 0.585, -16.677], [-11.993, 3.483, -16.68], [-8.876, 3.484, -16.671], [-1.046, 4.986, -14.691], [-7.297, 4.988, -14.69], [-10.436, 4.984, -14.68], [-4.172, 2.03, -14.681], [-2.611, 0.541, -14.661], [-5.731, 0.541, -14.656], [-1.072, 2.04, -14.585], [-7.271, 2.041, -14.583], [-10.436, 2.037, -14.585], [-4.172, 4.967, -14.579], [-2.62, 3.521, -14.611], [-12.02, 0.541, -14.584], [-8.851, 0.542, -14.586], [-5.722, 3.521, -14.614], [-8.856, 3.522, -14.56], [-12.015, 3.521, -14.564], [-4.176, 5.654, -11.828], [-2.084, 1.595, -11.737], [-6.267, 1.593, -11.735], [-10.439, 1.58, -11.646], [-0.039, 6.22, -10.853], [-8.314, 6.22, -10.851], [-4.174, 4.527, -9.499], [-2.152, 3.064, -9.52], [-6.196, 3.063, -9.52], [-0.023, 4.41, -9.268], [-8.326, 4.409, -9.267], [-10.438, 3.099, -9.438], [-4.175, 5.779, -7.336], [-8.33, 5.851, -7.239], [-0.02, 5.851, -7.239], [-2.118, 1.51, -7.362], [-6.232, 1.51, -7.362], [-10.439, 1.498, -7.332], [-8.351, 4.429, -5.22], [-10.439, 3.055, -5.22], [-4.176, 4.429, -5.22], [-6.264, 3.055, -5.22], [-12.527, 4.429, -5.22], [-2.088, 3.055, -5.22], [-8.351, 5.803, -3.132], [-10.439, 1.476, -3.132], [-4.176, 5.803, -3.132], [-6.264, 1.476, -3.132], [-12.527, 5.803, -3.132], [-2.088, 1.476, -3.132], [-8.351, 4.429, -1.044], [-10.439, 3.055, -1.044], [-4.176, 4.429, -1.044], [-6.264, 3.055, -1.044], [-12.527, 4.429, -1.044], [-2.088, 3.055, -1.044], [-8.351, 5.803, 1.044], [-10.439, 1.476, 1.044], [-4.176, 5.803, 1.044], [-6.264, 1.476, 1.044], [-12.527, 5.803, 1.044], [-2.088, 1.476, 1.044], [-8.351, 4.429, 3.132], [-10.439, 3.055, 3.132], [-4.176, 4.429, 3.132], [-6.264, 3.055, 3.132], [-12.527, 4.429, 3.132], [-2.088, 3.055, 3.132], [-8.351, 5.803, 5.22], [-10.439, 1.476, 5.22], [-4.176, 5.803, 5.22], [-6.264, 1.476, 5.22], [-12.527, 5.803, 5.22], [-2.088, 1.476, 5.22], [-4.177, 4.297, 7.243], [-12.516, 4.482, 7.304], [-8.364, 4.483, 7.305], [-10.439, 3.12, 7.234], [-2.006, 2.972, 7.411], [-6.348, 2.971, 7.412], [-4.177, 6.107, 8.831], [-12.376, 5.771, 9.481], [-8.506, 5.767, 9.486], [-10.439, 1.748, 9.453], [-2.057, 1.456, 9.66], [-6.297, 1.455, 9.66], [-10.447, 4.189, 10.525], [-4.183, 3.638, 12.524], [-10.448, 3.65, 12.521], [-7.31, 3.636, 12.558], [-1.058, 3.636, 12.56], [-4.183, 0.661, 12.569], [-7.328, 0.672, 12.588], [-1.04, 0.672, 12.59], [-2.61, 2.15, 12.565], [-5.762, 2.15, 12.564], [-10.448, 0.682, 12.608], [-8.795, 5.127, 12.634], [-12.103, 5.127, 12.636], [-8.861, 2.133, 12.637], [-12.035, 2.133, 12.64], [-2.641, 5.1, 12.658], [-5.728, 5.1, 12.656], [-10.448, 3.648, 14.64], [-10.448, 0.673, 14.663], [-4.184, 3.602, 14.655], [-7.305, 3.622, 14.669], [-1.063, 3.621, 14.673], [-4.184, 0.699, 14.666], [-7.315, 0.683, 14.67], [-1.054, 0.684, 14.674], [-5.749, 2.153, 14.625], [-2.62, 2.152, 14.623], [-8.88, 2.158, 14.621], [-12.014, 2.159, 14.624], [-8.869, 5.107, 14.643], [-12.026, 5.107, 14.642], [-2.63, 5.103, 14.627], [-5.738, 5.103, 14.624], [-1.052, 3.626, 16.767], [-10.449, 3.629, 16.755], [-7.315, 3.628, 16.761], [-4.183, 3.629, 16.76], [-1.053, 0.677, 16.774], [-10.449, 0.676, 16.766], [-7.314, 0.675, 16.769], [-4.182, 0.674, 16.764], [-12.005, 5.104, 16.745], [-8.889, 5.104, 16.74], [-5.748, 5.104, 16.721], [-2.62, 5.103, 16.727], [-12.011, 2.154, 16.727], [-8.888, 2.154, 16.737], [-5.742, 2.151, 16.745], [-2.624, 2.151, 16.742], [-12.013, 2.152, 18.854], [-8.885, 2.153, 18.851], [-5.75, 2.152, 18.836], [-2.615, 2.153, 18.851], [-12.014, 5.104, 18.853], [-8.883, 5.106, 18.844], [-5.751, 5.104, 18.841], [-2.616, 5.105, 18.843], [-10.449, 3.632, 18.854], [-7.323, 3.625, 18.843], [-4.18, 3.618, 18.852], [-1.05, 3.63, 18.847], [-10.449, 0.672, 18.846], [-7.322, 0.684, 18.855], [-4.18, 0.682, 18.846], [-1.05, 0.676, 18.857], [-10.448, 0.677, 20.938], [-7.315, 0.677, 20.927], [-4.184, 0.676, 20.924], [-1.053, 0.677, 20.939], [-10.448, 3.629, 20.936], [-7.316, 3.629, 20.921], [-4.184, 3.63, 20.922], [-1.052, 3.629, 20.934], [-8.881, 2.152, 20.963], [-5.753, 2.154, 20.92], [-2.618, 2.151, 20.958], [-12.014, 2.152, 20.984], [-8.888, 5.107, 20.95], [-5.751, 5.106, 20.964], [-2.612, 5.105, 20.96], [-12.016, 5.106, 20.965]]}}, {"contact_face": "(110)", "contact_strains_percent": [-1.3, -1.3], "area_angstrom2": 49.3, "formula": "As12Ga26N36Sb12Ti36", "electron_barrier_eV": -0.08, "hole_barrier_eV": 0.49, "interface_energy_J_per_m2": 1.93, "rough_electron_barriers_at_the_semiconductors_upper_and_lower_faces_from_the_field_in_its_middle_eV": [0.01, -0.18], "k_mesh": [4, 4, 1], "largest_force_eV_per_angstrom": 0.074, "relaxation_settled": true, "thickest_mixed_layer_angstrom": 0.0, "contact_atoms": 72, "contact_atoms_over_3.6_angstrom_from_the_semiconductors": 52, "structure_from_the_learned_potential": {"lattice_angstrom": [[4.176, 5.905, 0.0], [-4.176, 5.905, 0.0], [-2.042, -0.15, 39.985]], "species": ["N", "N", "N", "N", "Ti", "Ti", "Ti", "Ti", "N", "N", "Ti", "Ti", "Ti", "Ti", "N", "N", "Ti", "Ti", "Ti", "Ti", "N", "N", "N", "N", "Ga", "Ga", "As", "As", "Sb", "Sb", "Ga", "Ga", "As", "As", "Ga", "Ga", "Ga", "Ga", "Sb", "Sb", "As", "Ga", "As", "Ga", "Ga", "Sb", "Ga", "Sb", "As", "Ga", "As", "Ga", "Ga", "Sb", "Ga", "Sb", "As", "Ga", "As", "Ga", "Ga", "Sb", "Ga", "Sb", "As", "As", "Ga", "Ga", "Ga", "Ga", "Sb", "Sb", "Ga", "Ga", "N", "N", "Ti", "Ti", "Ti", "Ti", "N", "N", "Ti", "Ti", "N", "N", "N", "N", "Ti", "Ti", "Ti", "Ti", "Ti", "Ti", "N", "N", "N", "N", "N", "N", "N", "N", "Ti", "Ti", "Ti", "Ti", "N", "N", "N", "N", "Ti", "Ti", "Ti", "Ti", "N", "N", "N", "N", "Ti", "Ti", "Ti", "Ti"], "cartesian_positions_angstrom": [[-2.076, 5.982, -18.608], [2.1, 5.982, -18.608], [-2.076, 8.934, -18.597], [2.1, 8.934, -18.597], [0.011, 11.893, -18.575], [0.011, 5.988, -18.575], [0.01, 3.033, -18.573], [0.01, 8.938, -18.573], [0.013, 10.416, -17.069], [0.013, 4.51, -17.069], [-2.075, 7.441, -17.023], [2.1, 7.441, -17.023], [-2.075, 4.516, -17.021], [2.101, 4.516, -17.021], [0.013, 1.556, -17.063], [0.013, 7.461, -17.063], [0.014, 11.85, -15.706], [0.014, 5.945, -15.706], [0.013, 3.073, -15.709], [0.013, 8.978, -15.709], [-2.074, 5.986, -15.659], [2.102, 5.986, -15.659], [2.101, 8.893, -15.539], [-2.075, 8.893, -15.539], [2.102, 9.119, -13.561], [-2.073, 9.119, -13.561], [0.015, 4.575, -13.442], [0.015, 10.48, -13.442], [-2.081, 7.394, -11.571], [2.095, 7.394, -11.57], [0.007, 11.756, -11.329], [0.006, 5.85, -11.33], [0.007, 4.419, -9.34], [0.005, 10.324, -9.34], [-2.081, 8.954, -9.441], [2.094, 8.955, -9.442], [0.001, 5.819, -7.276], [0.002, 11.724, -7.276], [-2.086, 7.393, -7.33], [2.09, 7.394, -7.332], [0.0, 10.334, -5.22], [2.088, 3.055, -5.22], [0.0, 4.429, -5.22], [-2.088, 3.055, -5.22], [0.0, 11.708, -3.132], [-2.088, 7.381, -3.132], [0.0, 5.803, -3.132], [2.088, 7.381, -3.132], [0.0, 10.334, -1.044], [2.088, 3.055, -1.044], [0.0, 4.429, -1.044], [-2.088, 3.055, -1.044], [0.0, 11.708, 1.044], [-2.088, 7.381, 1.044], [0.0, 5.803, 1.044], [2.088, 7.381, 1.044], [0.0, 10.334, 3.132], [2.088, 3.055, 3.132], [0.0, 4.429, 3.132], [-2.088, 3.055, 3.132], [0.0, 11.708, 5.22], [-2.088, 7.381, 5.22], [0.0, 5.803, 5.22], [2.088, 7.381, 5.22], [0.003, 4.406, 7.225], [0.003, 10.311, 7.225], [2.093, 8.93, 7.381], [-2.083, 8.93, 7.38], [-0.019, 11.823, 9.131], [-0.019, 5.918, 9.131], [2.08, 7.475, 9.693], [-2.096, 7.475, 9.693], [0.096, 10.216, 10.967], [0.096, 4.311, 10.967], [0.048, 2.89, 12.329], [0.048, 8.795, 12.329], [2.143, 8.81, 12.349], [2.147, 5.8, 12.359], [-2.032, 8.81, 12.349], [-2.029, 5.8, 12.359], [0.053, 11.729, 12.39], [0.053, 5.824, 12.39], [0.054, 7.314, 13.717], [0.054, 1.409, 13.718], [-2.033, 7.305, 13.784], [2.143, 7.305, 13.784], [2.144, 4.366, 13.815], [-2.032, 4.366, 13.815], [0.055, 4.363, 13.857], [0.055, 10.268, 13.857], [-2.034, 8.789, 15.3], [2.142, 8.789, 15.3], [2.142, 5.837, 15.312], [-2.033, 5.837, 15.312], [0.056, 5.855, 15.341], [0.056, 11.761, 15.341], [0.056, 2.862, 15.338], [0.056, 8.767, 15.338], [-2.032, 4.357, 16.838], [-2.032, 7.312, 16.842], [2.144, 4.357, 16.838], [2.144, 7.312, 16.842], [0.055, 7.314, 16.854], [0.055, 10.262, 16.856], [0.055, 1.408, 16.854], [0.055, 4.356, 16.856], [0.056, 11.738, 18.364], [0.056, 2.881, 18.362], [0.056, 5.833, 18.364], [0.056, 8.786, 18.362], [-2.033, 8.789, 18.362], [2.143, 5.832, 18.362], [2.143, 8.789, 18.362], [-2.033, 5.832, 18.362], [2.145, 7.31, 19.879], [-2.031, 4.357, 19.88], [-2.031, 7.31, 19.879], [2.145, 4.357, 19.88], [0.056, 4.353, 19.871], [0.055, 7.314, 19.87], [0.056, 10.258, 19.871], [0.055, 1.409, 19.87]]}, "structure_relaxed_in_r2scan": {"lattice_angstrom": [[4.176, 5.905, 0.0], [-4.176, 5.905, 0.0], [-2.045, -0.11, 39.939]], "species": ["N", "N", "N", "N", "Ti", "Ti", "Ti", "Ti", "N", "N", "Ti", "Ti", "Ti", "Ti", "N", "N", "Ti", "Ti", "Ti", "Ti", "N", "N", "N", "N", "Ga", "Ga", "As", "As", "Sb", "Sb", "Ga", "Ga", "As", "As", "Ga", "Ga", "Ga", "Ga", "Sb", "Sb", "As", "Ga", "As", "Ga", "Ga", "Sb", "Ga", "Sb", "As", "Ga", "As", "Ga", "Ga", "Sb", "Ga", "Sb", "As", "Ga", "As", "Ga", "Ga", "Sb", "Ga", "Sb", "As", "As", "Ga", "Ga", "Ga", "Ga", "Sb", "Sb", "Ga", "Ga", "N", "N", "Ti", "Ti", "Ti", "Ti", "N", "N", "Ti", "Ti", "N", "N", "N", "N", "Ti", "Ti", "Ti", "Ti", "Ti", "Ti", "N", "N", "N", "N", "N", "N", "N", "N", "Ti", "Ti", "Ti", "Ti", "N", "N", "N", "N", "Ti", "Ti", "Ti", "Ti", "N", "N", "N", "N", "Ti", "Ti", "Ti", "Ti"], "cartesian_positions_angstrom": [[-2.078, 5.957, -18.589], [2.098, 5.957, -18.589], [-2.078, 8.896, -18.587], [2.097, 8.896, -18.587], [0.01, 11.863, -18.551], [0.01, 5.958, -18.551], [0.01, 3.018, -18.56], [0.01, 8.923, -18.56], [0.01, 10.387, -17.06], [0.01, 4.482, -17.06], [-2.078, 7.413, -16.994], [2.097, 7.413, -16.994], [-2.078, 4.487, -17.024], [2.098, 4.487, -17.024], [0.01, 1.533, -17.048], [0.01, 7.438, -17.048], [0.01, 11.813, -15.69], [0.01, 5.908, -15.69], [0.01, 3.033, -15.712], [0.01, 8.938, -15.712], [-2.078, 5.959, -15.68], [2.098, 5.959, -15.68], [2.097, 8.877, -15.533], [-2.078, 8.877, -15.533], [2.098, 9.178, -13.584], [-2.078, 9.178, -13.584], [0.009, 4.621, -13.417], [0.009, 10.526, -13.417], [-2.082, 7.432, -11.586], [2.094, 7.432, -11.586], [0.006, 11.789, -11.313], [0.006, 5.884, -11.313], [0.004, 4.443, -9.333], [0.004, 10.348, -9.333], [-2.083, 8.97, -9.452], [2.092, 8.97, -9.452], [0.002, 5.818, -7.271], [0.002, 11.724, -7.271], [-2.085, 7.405, -7.334], [2.09, 7.405, -7.334], [0.0, 10.334, -5.22], [2.088, 3.055, -5.22], [0.0, 4.429, -5.22], [-2.088, 3.055, -5.22], [0.0, 11.708, -3.132], [-2.088, 7.381, -3.132], [0.0, 5.803, -3.132], [2.088, 7.381, -3.132], [0.0, 10.334, -1.044], [2.088, 3.055, -1.044], [0.0, 4.429, -1.044], [-2.088, 3.055, -1.044], [0.0, 11.708, 1.044], [-2.088, 7.381, 1.044], [0.0, 5.803, 1.044], [2.088, 7.381, 1.044], [0.0, 10.334, 3.132], [2.088, 3.055, 3.132], [0.0, 4.429, 3.132], [-2.088, 3.055, 3.132], [0.0, 11.708, 5.22], [-2.088, 7.381, 5.22], [0.0, 5.803, 5.22], [2.088, 7.381, 5.22], [0.006, 4.378, 7.192], [0.006, 10.283, 7.192], [2.095, 8.909, 7.391], [-2.081, 8.909, 7.391], [0.0, 11.79, 9.11], [0.0, 5.885, 9.11], [2.093, 7.434, 9.663], [-2.083, 7.434, 9.663], [0.09, 10.249, 11.002], [0.09, 4.344, 11.002], [0.045, 2.918, 12.352], [0.045, 8.824, 12.352], [2.141, 8.791, 12.392], [2.146, 5.827, 12.434], [-2.034, 8.791, 12.392], [-2.03, 5.827, 12.434], [0.052, 11.721, 12.413], [0.052, 5.815, 12.413], [0.054, 7.324, 13.721], [0.054, 1.418, 13.721], [-2.036, 7.32, 13.808], [2.14, 7.32, 13.808], [2.14, 4.371, 13.812], [-2.036, 4.371, 13.812], [0.051, 4.374, 13.92], [0.051, 10.279, 13.92], [-2.036, 8.797, 15.314], [2.14, 8.797, 15.314], [2.14, 5.855, 15.324], [-2.035, 5.855, 15.324], [0.053, 5.859, 15.36], [0.053, 11.764, 15.36], [0.052, 2.876, 15.355], [0.052, 8.781, 15.355], [-2.035, 4.369, 16.835], [-2.035, 7.322, 16.856], [2.14, 4.369, 16.835], [2.141, 7.322, 16.856], [0.053, 7.32, 16.859], [0.052, 10.268, 16.905], [0.053, 1.414, 16.859], [0.052, 4.362, 16.905], [0.053, 11.759, 18.358], [0.053, 2.884, 18.354], [0.053, 5.854, 18.358], [0.053, 8.789, 18.354], [-2.035, 8.796, 18.351], [2.141, 5.828, 18.352], [2.141, 8.796, 18.351], [-2.035, 5.828, 18.352], [2.141, 7.318, 19.866], [-2.035, 4.37, 19.858], [-2.035, 7.318, 19.866], [2.141, 4.37, 19.858], [0.053, 4.368, 19.832], [0.053, 7.332, 19.817], [0.053, 10.273, 19.832], [0.053, 1.427, 19.817]]}}, {"contact_face": "(110)", "contact_strains_percent": [-1.3, -1.3], "area_angstrom2": 74.0, "formula": "As18Ga37N47Sb19Ti51", "electron_barrier_eV": 0.04, "hole_barrier_eV": 0.37, "interface_energy_J_per_m2": 2.1, "rough_electron_barriers_at_the_semiconductors_upper_and_lower_faces_from_the_field_in_its_middle_eV": [0.12, -0.04], "k_mesh": [4, 4, 1], "largest_force_eV_per_angstrom": 0.069, "relaxation_settled": true, "thickest_mixed_layer_angstrom": 0.7, "contact_atoms": 98, "contact_atoms_over_3.6_angstrom_from_the_semiconductors": 64, "structure_from_the_learned_potential": {"lattice_angstrom": [[4.176, 5.905, 0.0], [-8.351, 5.905, 0.0], [-0.061, 1.736, 38.937]], "species": ["N", "N", "N", "Ti", "Ti", "N", "N", "Ti", "N", "Ti", "Ti", "Ti", "Ti", "Ti", "Ti", "Ti", "Ti", "Ti", "N", "N", "N", "N", "N", "N", "Ti", "Ti", "N", "Ti", "N", "Ti", "Ga", "Sb", "Ga", "Ga", "Ga", "Sb", "Sb", "As", "As", "Ga", "As", "Ga", "Ga", "Ga", "Ga", "Ga", "Sb", "Sb", "Sb", "As", "Ga", "As", "Ga", "As", "Ga", "Ga", "Sb", "Ga", "Sb", "Ga", "Sb", "As", "Ga", "As", "Ga", "As", "Ga", "Ga", "Sb", "Ga", "Sb", "Ga", "Sb", "As", "Ga", "As", "Ga", "As", "Ga", "Ga", "Sb", "Ga", "Sb", "Ga", "Sb", "As", "As", "As", "Ga", "Ga", "Ga", "Ga", "Ga", "Ga", "Sb", "Sb", "Sb", "Ga", "As", "As", "Ga", "Ti", "Sb", "Ga", "As", "N", "Ti", "Ti", "N", "N", "Ti", "Ti", "N", "N", "Ti", "N", "Ti", "Ti", "Ti", "N", "N", "Ti", "N", "Ti", "Ti", "Ti", "Ti", "N", "Ti", "N", "N", "Ti", "N", "N", "N", "Ti", "N", "N", "N", "N", "N", "N", "Ti", "Ti", "Ti", "Ti", "Ti", "Ti", "N", "N", "N", "N", "N", "N", "Ti", "Ti", "Ti", "Ti", "Ti", "Ti", "N", "N", "N", "N", "N", "N", "Ti", "Ti", "Ti", "Ti", "Ti", "Ti"], "cartesian_positions_angstrom": [[-0.642, 9.321, -16.381], [-1.996, 4.414, -16.37], [-3.436, 8.337, -16.366], [-5.484, 5.419, -16.348], [-1.346, 2.413, -16.329], [0.798, 5.393, -16.339], [-6.21, 7.373, -16.341], [-4.066, 10.327, -16.311], [3.551, 6.362, -16.333], [-2.727, 6.388, -16.301], [0.087, 7.346, -16.278], [1.427, 3.42, -16.253], [-4.83, 7.898, -14.899], [-2.025, 8.866, -14.894], [-7.577, 6.881, -14.897], [2.198, 5.81, -14.884], [-3.414, 3.89, -14.872], [-0.624, 4.86, -14.872], [-5.487, 9.848, -14.846], [0.069, 2.933, -14.842], [-2.724, 10.825, -14.829], [-1.326, 6.868, -14.798], [-4.123, 5.885, -14.799], [1.482, 7.833, -14.768], [-5.479, 5.247, -13.451], [-1.292, 2.578, -13.446], [-0.667, 9.344, -13.434], [-2.645, 6.158, -13.416], [-1.991, 4.354, -13.409], [-0.02, 7.532, -13.367], [-4.158, 9.804, -13.251], [-6.352, 7.642, -12.111], [0.012, 5.256, -11.863], [-4.199, 11.747, -11.706], [-4.166, 5.84, -11.25], [1.896, 7.192, -11.254], [-1.88, 7.308, -11.146], [0.005, 4.313, -9.534], [-4.156, 10.413, -9.493], [-6.197, 8.906, -9.607], [-4.166, 4.488, -9.229], [-2.114, 3.053, -9.327], [-2.083, 9.102, -9.251], [0.013, 5.761, -7.376], [-4.173, 11.692, -7.327], [-4.18, 5.868, -7.206], [-6.272, 7.409, -7.398], [-2.066, 7.38, -7.285], [2.089, 7.353, -7.275], [-4.176, 4.429, -5.22], [-2.088, 8.96, -5.22], [-4.176, 10.334, -5.22], [2.088, 3.055, -5.22], [0.0, 4.429, -5.22], [-2.088, 3.055, -5.22], [-4.176, 5.803, -3.132], [-2.088, 7.381, -3.132], [-4.176, 11.708, -3.132], [-6.264, 7.381, -3.132], [0.0, 5.803, -3.132], [2.088, 7.381, -3.132], [-4.176, 4.429, -1.044], [-2.088, 8.96, -1.044], [-4.176, 10.334, -1.044], [2.088, 3.055, -1.044], [0.0, 4.429, -1.044], [-2.088, 3.055, -1.044], [-4.176, 5.803, 1.044], [-2.088, 7.381, 1.044], [-4.176, 11.708, 1.044], [-6.264, 7.381, 1.044], [0.0, 5.803, 1.044], [2.088, 7.381, 1.044], [-4.176, 4.429, 3.132], [-2.088, 8.96, 3.132], [-4.176, 10.334, 3.132], [2.088, 3.055, 3.132], [0.0, 4.429, 3.132], [-2.088, 3.055, 3.132], [-4.176, 5.803, 5.22], [-2.088, 7.381, 5.22], [-4.176, 11.708, 5.22], [-6.264, 7.381, 5.22], [0.0, 5.803, 5.22], [2.088, 7.381, 5.22], [-4.198, 4.436, 7.221], [0.017, 4.358, 7.25], [-4.191, 10.345, 7.306], [-2.125, 3.099, 7.252], [-2.1, 8.998, 7.332], [-6.234, 8.881, 7.401], [-4.24, 11.943, 9.203], [0.014, 5.757, 9.26], [-4.053, 5.572, 9.38], [1.969, 7.51, 9.378], [-2.093, 7.307, 9.418], [-6.12, 7.296, 9.563], [-3.528, 4.054, 11.25], [-0.152, 4.39, 11.325], [3.475, 5.143, 11.452], [1.956, 3.091, 11.631], [-2.042, 1.762, 12.161], [-2.208, 7.401, 12.286], [-3.158, 9.767, 12.796], [-5.219, 5.395, 12.837], [0.786, 7.131, 13.504], [1.422, 5.153, 13.53], [-1.382, 4.1, 13.53], [-0.667, 2.175, 13.537], [-6.236, 9.08, 13.556], [-0.068, 8.989, 13.592], [-8.273, 6.2, 13.693], [0.014, 4.67, 14.946], [-2.808, 3.712, 14.961], [0.729, 2.682, 14.934], [2.822, 5.623, 14.997], [-4.908, 9.438, 15.002], [-3.539, 5.761, 15.013], [-0.616, 6.685, 14.994], [-1.364, 8.614, 15.075], [-6.985, 6.628, 15.125], [-2.07, 1.722, 15.054], [-4.168, 7.615, 15.146], [-6.257, 4.654, 15.156], [-1.397, 4.201, 16.454], [-2.736, 8.114, 16.488], [1.404, 5.15, 16.485], [-2.081, 6.157, 16.492], [-5.602, 7.112, 16.514], [-4.84, 5.177, 16.527], [-6.254, 9.086, 16.517], [-4.123, 3.221, 16.527], [0.706, 7.124, 16.532], [-3.478, 10.06, 16.558], [-0.687, 2.213, 16.545], [-8.377, 6.12, 16.576], [-6.963, 6.629, 18.064], [-2.748, 3.695, 18.042], [2.765, 5.637, 18.06], [-4.157, 7.622, 18.055], [-1.36, 8.61, 18.049], [0.004, 4.665, 18.021], [-3.459, 5.66, 18.028], [0.7, 2.698, 18.037], [-6.243, 4.671, 18.06], [-0.693, 6.634, 18.027], [-2.09, 1.712, 18.045], [-4.86, 9.584, 18.047], [-3.475, 10.074, 19.563], [0.708, 7.126, 19.562], [-6.262, 9.094, 19.565], [-4.852, 5.161, 19.565], [-2.066, 6.147, 19.562], [-0.688, 2.206, 19.562], [-4.156, 3.193, 19.557], [0.003, 0.237, 19.562], [-2.766, 8.112, 19.559], [-1.382, 4.179, 19.555], [1.393, 5.158, 19.563], [-5.564, 7.128, 19.559], [-4.153, 7.623, 21.074], [0.004, 4.664, 21.089], [-6.941, 6.64, 21.07], [-1.372, 8.606, 21.094], [-2.781, 3.677, 21.078], [2.789, 5.65, 21.089], [-0.664, 6.64, 21.082], [-4.88, 9.587, 21.087], [-3.464, 5.651, 21.077], [-2.072, 1.716, 21.091], [0.697, 2.701, 21.09], [-6.275, 4.664, 21.074]]}, "structure_relaxed_in_r2scan": {"lattice_angstrom": [[4.176, 5.905, 0.0], [-8.351, 5.905, 0.0], [-0.05, 1.73, 38.95]], "species": ["N", "N", "N", "Ti", "Ti", "N", "N", "Ti", "N", "Ti", "Ti", "Ti", "Ti", "Ti", "Ti", "Ti", "Ti", "Ti", "N", "N", "N", "N", "N", "N", "Ti", "Ti", "N", "Ti", "N", "Ti", "Ga", "Sb", "Ga", "Ga", "Ga", "Sb", "Sb", "As", "As", "Ga", "As", "Ga", "Ga", "Ga", "Ga", "Ga", "Sb", "Sb", "Sb", "As", "Ga", "As", "Ga", "As", "Ga", "Ga", "Sb", "Ga", "Sb", "Ga", "Sb", "As", "Ga", "As", "Ga", "As", "Ga", "Ga", "Sb", "Ga", "Sb", "Ga", "Sb", "As", "Ga", "As", "Ga", "As", "Ga", "Ga", "Sb", "Ga", "Sb", "Ga", "Sb", "As", "As", "As", "Ga", "Ga", "Ga", "Ga", "Ga", "Ga", "Sb", "Sb", "Sb", "Ga", "As", "As", "Ga", "Ti", "Sb", "Ga", "As", "N", "Ti", "Ti", "N", "N", "Ti", "Ti", "N", "N", "Ti", "N", "Ti", "Ti", "Ti", "N", "N", "Ti", "N", "Ti", "Ti", "Ti", "Ti", "N", "Ti", "N", "N", "Ti", "N", "N", "N", "Ti", "N", "N", "N", "N", "N", "N", "Ti", "Ti", "Ti", "Ti", "Ti", "Ti", "N", "N", "N", "N", "N", "N", "Ti", "Ti", "Ti", "Ti", "Ti", "Ti", "N", "N", "N", "N", "N", "N", "Ti", "Ti", "Ti", "Ti", "Ti", "Ti"], "cartesian_positions_angstrom": [[-0.652, 9.325, -16.405], [-2.007, 4.427, -16.402], [-3.434, 8.336, -16.386], [-5.466, 5.413, -16.372], [-1.374, 2.45, -16.389], [0.793, 5.414, -16.368], [-6.222, 7.367, -16.375], [-4.047, 10.333, -16.381], [3.541, 6.382, -16.364], [-2.725, 6.378, -16.328], [0.071, 7.37, -16.302], [1.426, 3.416, -16.314], [-4.842, 7.927, -14.959], [-2.038, 8.895, -14.922], [-7.586, 6.887, -14.926], [2.211, 5.815, -14.972], [-3.424, 3.894, -14.873], [-0.635, 4.868, -14.935], [-5.499, 9.864, -14.873], [0.06, 2.932, -14.913], [-2.737, 10.846, -14.865], [-1.326, 6.877, -14.824], [-4.134, 5.917, -14.802], [1.487, 7.83, -14.8], [-5.485, 5.277, -13.479], [-1.277, 2.571, -13.51], [-0.69, 9.36, -13.453], [-2.64, 6.182, -13.451], [-1.99, 4.362, -13.489], [-0.032, 7.558, -13.399], [-4.215, 9.797, -13.258], [-6.462, 7.66, -12.139], [0.084, 5.214, -11.881], [-4.279, 11.704, -11.684], [-4.109, 5.753, -11.262], [1.889, 7.238, -11.268], [-1.834, 7.262, -11.147], [0.025, 4.336, -9.5], [-4.162, 10.398, -9.464], [-6.203, 8.894, -9.584], [-4.166, 4.468, -9.212], [-2.091, 3.06, -9.318], [-2.089, 9.07, -9.276], [0.019, 5.756, -7.368], [-4.174, 11.688, -7.319], [-4.174, 5.868, -7.202], [-6.269, 7.4, -7.38], [-2.059, 7.38, -7.284], [2.091, 7.359, -7.27], [-4.176, 4.429, -5.22], [-2.088, 8.96, -5.22], [-4.176, 10.334, -5.22], [2.088, 3.055, -5.22], [0.0, 4.429, -5.22], [-2.088, 3.055, -5.22], [-4.176, 5.803, -3.132], [-2.088, 7.381, -3.132], [-4.176, 11.708, -3.132], [-6.264, 7.381, -3.132], [0.0, 5.803, -3.132], [2.088, 7.381, -3.132], [-4.176, 4.429, -1.044], [-2.088, 8.96, -1.044], [-4.176, 10.334, -1.044], [2.088, 3.055, -1.044], [0.0, 4.429, -1.044], [-2.088, 3.055, -1.044], [-4.176, 5.803, 1.044], [-2.088, 7.381, 1.044], [-4.176, 11.708, 1.044], [-6.264, 7.381, 1.044], [0.0, 5.803, 1.044], [2.088, 7.381, 1.044], [-4.176, 4.429, 3.132], [-2.088, 8.96, 3.132], [-4.176, 10.334, 3.132], [2.088, 3.055, 3.132], [0.0, 4.429, 3.132], [-2.088, 3.055, 3.132], [-4.176, 5.803, 5.22], [-2.088, 7.381, 5.22], [-4.176, 11.708, 5.22], [-6.264, 7.381, 5.22], [0.0, 5.803, 5.22], [2.088, 7.381, 5.22], [-4.219, 4.443, 7.216], [0.008, 4.365, 7.246], [-4.19, 10.339, 7.296], [-2.144, 3.109, 7.25], [-2.105, 8.986, 7.341], [-6.243, 8.882, 7.408], [-4.245, 11.951, 9.191], [-0.007, 5.748, 9.273], [-4.04, 5.57, 9.396], [1.951, 7.51, 9.358], [-2.087, 7.316, 9.449], [-6.118, 7.301, 9.582], [-3.498, 3.957, 11.207], [-0.173, 4.323, 11.3], [3.458, 5.2, 11.45], [1.974, 3.107, 11.631], [-2.006, 1.784, 12.146], [-2.233, 7.291, 12.349], [-3.178, 9.708, 12.817], [-5.208, 5.357, 12.826], [0.824, 7.131, 13.472], [1.416, 5.171, 13.514], [-1.369, 4.133, 13.558], [-0.658, 2.191, 13.548], [-6.231, 9.116, 13.574], [-0.079, 8.957, 13.587], [-8.275, 6.203, 13.698], [0.007, 4.677, 14.945], [-2.807, 3.733, 14.945], [0.743, 2.69, 14.934], [2.842, 5.641, 14.988], [-4.894, 9.421, 15.029], [-3.529, 5.769, 15.026], [-0.619, 6.704, 15.013], [-1.352, 8.63, 15.096], [-6.992, 6.625, 15.123], [-2.065, 1.744, 15.05], [-4.143, 7.626, 15.143], [-6.252, 4.653, 15.15], [-1.376, 4.198, 16.485], [-2.718, 8.114, 16.501], [1.41, 5.152, 16.446], [-2.072, 6.16, 16.494], [-5.597, 7.124, 16.521], [-4.839, 5.178, 16.516], [-6.25, 9.095, 16.514], [-4.095, 3.23, 16.502], [0.706, 7.122, 16.535], [-3.473, 10.065, 16.537], [-0.686, 2.216, 16.537], [-8.368, 6.131, 16.58], [-6.957, 6.63, 18.051], [-2.749, 3.702, 18.036], [2.773, 5.639, 18.04], [-4.162, 7.622, 18.047], [-1.355, 8.619, 18.039], [0.019, 4.671, 18.007], [-3.468, 5.677, 18.005], [0.721, 2.703, 18.019], [-6.236, 4.669, 18.062], [-0.698, 6.64, 18.038], [-2.082, 1.697, 18.057], [-4.825, 9.589, 18.05], [-3.465, 10.081, 19.558], [0.709, 7.135, 19.544], [-6.254, 9.099, 19.556], [-4.845, 5.162, 19.559], [-2.068, 6.143, 19.551], [-0.681, 2.214, 19.542], [-4.148, 3.191, 19.545], [0.02, 0.248, 19.543], [-2.776, 8.099, 19.564], [-1.384, 4.192, 19.542], [1.404, 5.172, 19.526], [-5.576, 7.124, 19.559], [-4.157, 7.632, 21.061], [0.012, 4.668, 21.058], [-6.931, 6.649, 21.055], [-1.375, 8.608, 21.077], [-2.782, 3.675, 21.054], [2.8, 5.652, 21.065], [-0.637, 6.647, 21.054], [-4.87, 9.599, 21.074], [-3.447, 5.665, 21.035], [-2.075, 1.705, 21.057], [0.698, 2.707, 21.074], [-6.285, 4.657, 21.058]]}}], "notes_on_the_results": {"notes": ["at electron barriers under 0.19 eV the Fermi level is inside r²SCAN's own conduction band, whose electrons may hold the barrier up", "the search could add or remove atoms at the chemical potentials given, as if from a reservoir, and the interface energy includes what that gained; had the two crystals been their only source, with pure elements left over or the alloy's proportions shifted, the same cells would give 2.24 J/m², or less if those elements reacted in turn"]}, "run_times": ["structure search with the learned potential PET-MAD, 4 runs (122 to 179 atoms): 332 to 841 s each on 16 vCPUs (AMD EPYC, Intel Xeon).", "r²SCAN relaxation in our DFT code, 3 runs (122 to 179 atoms): 102 to 317 s each on 16 vCPUs (AMD EPYC, Intel Xeon).", "r²SCAN single point in our DFT code (179 atoms): 1,328 s on 16 vCPUs (Intel Xeon).", "r²SCAN single point in our DFT code (122 atoms): 87 s on 16 vCPUs (AMD EPYC).", "r²SCAN single point in our DFT code (172 atoms): 309 s on 60 vCPUs (AMD EPYC)."]}